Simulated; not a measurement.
{"formula": "K4Ge(P2S6)2", "space_group": "C2/c", "property": "the gap, split-off energies, and Rashba and valley splittings of an insulator", "method": {"name": "a study of the band edges with spin–orbit coupling, starting from the crystal as relaxed in r²SCAN+rVV10", "program": "dft", "settings": {"functional": "r2SCAN"}, "run_in": "r²SCAN with spin–orbit coupling", "as_run": ["The DFT code calculated the crystal again in r²SCAN with spin–orbit coupling, self-consistently and with no atom moved."], "in_general": "The DFT code finds the band edges self-consistently with spin–orbit coupling, on the ground state's structure. A Rashba or other linear coefficient is half the slope at which the spins' branches part, from where time reversal joins them. In r²SCAN, split-off energies lie typically 5% under the measurements in Carrier and Wei (arXiv:cond-mat/0403409). One giant Rashba splitting matches Sakano's photoemission (arXiv:1205.3005). The gaps are too narrow. The DFT code gives the levels and spins. Our own scripts take their differences and slopes, and take the crystal field out of a split-off energy by Hopfield's model."}, "notes": ["The DFT code calculated the crystal again in r²SCAN with spin–orbit coupling, self-consistently and with no atom moved.", "The crystal has an inversion, which with time reversal keeps every level twofold, so no band's spins are split."], "structure": {"cell": {"a": 11.992, "b": 7.764, "c": 23.176, "beta": 99.81}, "sites": [["K", "8f", 0.0972, 0.0883, 0.1857], ["K", "8f", 0.1845, 0.4766, 0.545], ["Ge", "4e", 0, 0.541, 0.25], ["P", "8f", 0.0963, 0.2844, 0.8748], ["P", "8f", 0.1494, 0.437, 0.3839], ["S", "8f", 0.0409, 0.2999, 0.4199], ["S", "8f", 0.0678, 0.323, 0.6789], ["S", "8f", 0.0789, 0.2067, 0.9532], ["S", "8f", 0.1444, 0.3748, 0.2918], ["S", "8f", 0.1915, 0.1484, 0.8289], ["S", "8f", 0.1906, 0.0686, 0.5777]], "relaxed_in": "r²SCAN+rVV10", "starting_structure": "a measured one from the Crystallography Open Database"}, "values": {"band_gap_with_spin–orbit_coupling_in_r²SCAN_in_eV": 2.45, "split-off_energy_of_the_valence_edge_in_r²SCAN_in_eV": null, "spin_splitting_at_the_valence_edge_in_r²SCAN_in_meV": 0, "linear_coefficient_of_the_valence_edge's_spin_splitting_in_r²SCAN_in_eV_Å": 0, "share_of_Rashba's_pattern_in_the_valence_edge's_spins_in_r²SCAN_in_%": 0, "share_of_the_valence_edge's_spins_on_one_axis_in_r²SCAN_in_%": null, "overall_share_of_the_valence_edge's_spins_on_one_axis_in_r²SCAN_in_%": null, "split-off_energy_of_the_conduction_edge_in_r²SCAN_in_eV": null, "spin_splitting_at_the_conduction_edge_in_r²SCAN_in_meV": 0, "linear_coefficient_of_the_conduction_edge's_spin_splitting_in_r²SCAN_in_eV_Å": 0, "share_of_Rashba's_pattern_in_the_conduction_edge's_spins_in_r²SCAN_in_%": 0, "share_of_the_conduction_edge's_spins_on_one_axis_in_r²SCAN_in_%": null, "overall_share_of_the_conduction_edge's_spins_on_one_axis_in_r²SCAN_in_%": null, "valley_splitting_of_the_valence_edge_in_r²SCAN_in_meV": 0}, "notes_on_the_results": {"notes": ["Band gap with the coupling: 2.45 eV, indirect, from a point near k = (0.42, 0, −0.58) to a point near k = (0, 0.21, 0), against 2.45 eV without it. At the conduction edge's k-point the direct gap is only 63 meV wider. Here k is in the reciprocal axes of the conventional cell.", "Without the coupling, neither edge is a threefold level that lies clear of the other bands, so no split-off energy is given."]}, "run_times": {"this_calculation": ["r²SCAN single point, 2 runs (42 atoms): 11 s (12 k-points) and 46 s (48 k-points) on 16 vCPUs.", "r²SCAN single point with band energies, 3 runs (42 atoms, 12 k-points): from 13 s (bands at 15 k-points) to 69 s (bands at 39 k-points) on 16 vCPUs, summing to 2.0 min.", "r²SCAN+SOC single point with band energies (42 atoms, 12 k-points, with a search for the band edges over many further k-points): 42 s on 16 vCPUs (AMD EPYC).", "Together these used 59 vCPU-minutes."]}}